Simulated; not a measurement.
{"material": "amorphous SiO₂/largely crystalline HfO₂ with an oxide layer of 75% Ge and 25% Pa", "family": "dipole layers between amorphous silica and largely crystalline hafnia", "design": {"dopant": "Pa", "codopant": "Ge", "share": 75}, "added_cations_1e14_per_cm2": {"Ge": 5.44, "Pa": 1.81}, "method": "Learned potentials made this structure. NEP89 quenched the two films, and PET-MAD relaxed them, and then, with every mass set to 25 u, melted the middle of the stack at 5000 K, held it at 3200 K for 4.5 ps, cooled it to 1400 K in 9 ps and then to 100 K, and relaxed it. r²SCAN at 500 eV (PAW, Γ point, dipole correction) then relaxed it for up to 12 steps, towards 0.12 eV/Å. Atoms tagged 0 stayed where the potentials put them, and those tagged 2 moved as one body. The undoped stacks' and crystalline oxides' values were calculated beforehand in the DFT code, with the same PAW files. A threshold shift is the vacuum step of a blank, which is the same stack with a layer of HfO₂, less this stack's.", "check_against_measurements": "This method missed its check: for six elements, differences between mean shifts were 0.32 V off, where 0.25 was allowed and predicting no change gives 0.44. That supports a large change's direction, and not its size. The other quantities are unchecked. No measured shift was compared for Ge. No measured shift was compared for Pa.", "limits": "There is no silicon channel, gate metal or fixed charge, and the layer was put at the interface by hand. The potentials have no explicit long-range electrostatics. PET-MAD's energies favour large dipoles more than r²SCAN's do, so it probably exaggerates differences between layers. The slab's free faces can set its gap. The melt's height is fixed by an assumed volume for each oxide, which the added thickness mostly repeats.", "note": "This is one small glass. Its step scatters from glass to glass by 0.6 to 1.2 V, depending on the layer, so only the mean of many is a prediction. A state's shares are as the DFT code divides it among the atoms, and another division would give other shares.", "zero_of_the_shifts": "The blank only adds HfO₂ to HfO₂, which should shift nothing, yet its vacuum step lies 0.26 ± 0.05 V from that of the stack with no layer, for an unknown cause. So the zero of these shifts is unsure by about that much, and those from the blank were mostly more negative than the measured ones. This layer's mean shift is negative from the blank and positive from the stack with no layer, so the calculation doesn't show which way it moves a threshold.", "threshold_shift_of_all_cells_V": {"mean": -0.126, "standard_error": 0.066, "cells": 125, "mean_from_the_stack_with_no_layer": 0.135}, "r2SCAN": {"vacuum_step_hafnia_less_silica_eV": -2.217, "slab_gap_eV": 2.441, "highest_filled_state_shares": {"O": 0.96, "Si": 0.03, "Hf": 0.0, "Ge": 0.01, "Pa": 0.0}, "lowest_empty_state_shares": {"O": 0.1, "Si": 0.0, "Hf": 0.01, "Ge": 0.0, "Pa": 0.89}, "threshold_shift_V": 0.376, "largest_force_left_eV_per_angstrom": 0.103, "dopants": {"Ge": {"effective_coordination_number": 4.1, "oxygen_bond_angstrom": 1.758, "share_of_its_oxygens_on_Si": 0.36, "share_of_its_oxygens_on_Hf": 0.6}, "Pa": {"effective_coordination_number": 5.21, "oxygen_bond_angstrom": 2.185, "share_of_its_oxygens_on_Si": 0.38, "share_of_its_oxygens_on_Hf": 0.62}}, "Si_O_Si_bridges": 41, "oxygens_on_one_Si": 15, "O_O_bonds": 0}, "structure_from_the_learned_potentials": {"cell_angstrom": [10.5, 10.5, 30.0], "elements": "O Si O Si O O Si Si O Si O Si O O O O Si O O O O Si Si O O O Si O O O O O Si O O O O Si O O O O Si O O Si Si Si O O O Si O O Si O O O O O O Si Si O O O O O Si Si Si Si O Hf O O Hf O O O Hf Hf O O O Hf O Hf O Hf O O Hf O O O O Hf O O O O O Hf Hf O O Hf Hf O O Hf Hf O Hf O O Hf O O O O O O O O Hf O Hf O Hf O O O O O O Hf O O O Hf Hf Hf Ge O Ge Ge O O O Ge Pa O O O Pa O O O O Ge O O O O Ge O O", "tags": "0011100001111100010101111001100101010111011010111111001101100000000000111122222221121211112122221211111121212222222221211112222111221212111121111111111111111111111111111", "positions_angstrom": [[10.264, 2.8, 5.728], [2.263, 7.018, 7.272], [4.293, 7.178, 10.912], [7.642, 9.496, 19.524], [6.19, 5.74, 10.126], [3.798, 2.827, 8.517], [10.419, 5.594, 7.767], [8.931, 3.667, 6.236], [3.517, 6.931, 6.269], [5.865, 9.11, 12.565], [7.38, 0.547, 10.708], [3.839, 2.422, 10.06], [9.331, 4.194, 12.336], [5.233, 1.684, 10.196], [2.628, 7.058, 8.852], [5.298, 7.05, 8.093], [6.586, 6.3, 8.685], [6.965, 6.288, 17.672], [7.691, 7.498, 8.75], [8.842, 6.232, 10.696], [1.378, 5.684, 7.089], [1.705, 1.194, 11.867], [7.365, 6.343, 16.097], [9.284, 2.528, 10.271], [0.64, 0.086, 11.367], [4.754, 1.205, 6.576], [3.985, 2.627, 6.913], [5.197, 9.778, 11.221], [2.671, 1.446, 10.593], [5.816, 10.239, 8.546], [1.142, 0.468, 6.358], [4.668, 8.8, 16.86], [9.658, 3.0, 8.798], [7.054, 10.104, 13.082], [2.437, 2.69, 6.364], [6.434, 7.66, 12.147], [10.167, 6.987, 8.544], [8.518, 5.576, 12.134], [3.831, 3.756, 10.924], [8.981, 6.215, 15.937], [7.506, 3.908, 5.45], [1.842, 8.433, 10.827], [5.904, 0.238, 10.102], [3.308, 9.922, 7.668], [0.8, 2.528, 12.104], [5.055, 7.336, 6.506], [0.683, 9.411, 10.261], [9.064, 7.415, 9.633], [6.952, 5.216, 12.355], [8.886, 1.582, 12.641], [9.679, 8.76, 10.271], [5.658, 6.333, 11.563], [1.452, 8.335, 6.764], [1.031, 9.946, 8.764], [2.767, 7.16, 10.452], [6.355, 2.149, 12.743], [5.306, 8.948, 6.282], [2.054, 5.889, 11.247], [8.968, 6.694, 13.191], [5.923, 6.235, 5.64], [10.247, 4.506, 8.95], [1.723, 9.815, 7.343], [6.281, 4.722, 6.211], [6.855, 5.044, 7.701], [4.933, 3.802, 6.283], [8.547, 2.899, 7.619], [9.44, 5.187, 6.546], [0.447, 2.175, 8.213], [0.943, 2.064, 6.643], [4.836, 10.209, 7.24], [7.426, 0.981, 12.303], [9.714, 2.716, 11.835], [7.747, 10.31, 18.094], [1.17, 8.479, 16.411], [0.599, 6.45, 24.486], [0.594, 8.892, 24.548], [9.348, 2.504, 24.125], [2.344, 6.499, 22.528], [4.094, 6.449, 24.485], [2.346, 1.252, 22.544], [2.344, 7.745, 24.117], [6.155, 1.773, 20.442], [6.425, 8.467, 19.35], [9.345, 9.224, 22.735], [2.146, 8.339, 18.679], [5.847, 2.504, 24.126], [4.035, 10.222, 20.719], [4.914, 2.345, 16.837], [2.081, 5.414, 18.99], [3.484, 3.936, 19.474], [5.842, 6.503, 22.527], [10.141, 3.864, 18.417], [0.598, 5.087, 23.01], [2.345, 3.97, 22.728], [7.596, 8.892, 24.55], [0.596, 3.649, 24.544], [7.292, 0.051, 20.731], [9.345, 7.748, 24.118], [10.351, 9.618, 17.499], [7.626, 5.819, 20.57], [0.082, 4.985, 20.859], [2.115, 0.34, 18.679], [10.056, 6.544, 18.517], [9.482, 6.668, 20.409], [4.096, 10.338, 23.026], [1.475, 2.827, 19.98], [9.348, 6.5, 22.531], [1.079, 2.233, 17.517], [7.597, 10.34, 23.028], [5.847, 3.974, 22.731], [7.597, 1.207, 24.503], [2.346, 2.502, 24.126], [0.596, 10.339, 23.026], [9.349, 3.97, 22.726], [7.599, 5.086, 23.007], [0.599, 1.205, 24.502], [4.094, 8.89, 24.546], [9.809, 3.111, 20.194], [4.097, 1.204, 24.501], [9.69, 1.763, 16.533], [3.886, 5.33, 20.909], [2.514, 9.399, 15.382], [3.156, 2.658, 17.939], [5.847, 9.228, 22.738], [7.599, 3.649, 24.54], [5.846, 1.256, 22.544], [5.845, 7.746, 24.117], [6.471, 2.552, 15.6], [0.57, 9.399, 19.455], [0.872, 0.059, 20.993], [4.095, 5.086, 23.009], [2.345, 9.225, 22.735], [5.287, 4.369, 18.771], [9.347, 1.251, 22.545], [0.75, 7.774, 20.731], [7.594, 6.452, 24.481], [0.893, 5.647, 14.218], [2.487, 1.211, 20.479], [1.447, 6.526, 16.656], [7.796, 2.838, 20.286], [4.095, 3.647, 24.542], [2.53, 6.842, 20.326], [2.525, 5.129, 15.28], [6.056, 6.181, 19.371], [0.63, 5.35, 17.825], [5.425, 1.094, 18.633], [2.751, 0.561, 14.898], [10.017, 6.634, 14.545], [1.618, 1.487, 15.81], [4.305, 7.393, 19.542], [4.198, 3.878, 15.752], [9.222, 0.562, 17.6], [4.347, 9.475, 18.722], [4.802, 8.95, 13.805], [4.184, 2.457, 20.677], [6.661, 7.672, 15.454], [5.811, 3.742, 14.036], [10.466, 8.269, 14.934], [10.036, 1.229, 19.076], [4.666, 5.519, 12.653], [1.323, 4.107, 16.681], [4.937, 7.982, 15.259], [9.035, 8.737, 19.864], [6.721, 5.139, 15.234], [2.868, 3.999, 13.59], [4.285, 0.964, 15.625], [3.109, 4.804, 12.09], [3.822, 6.657, 15.236], [2.58, 0.802, 13.177]]}, "structure_after_r2SCAN": {"cell_angstrom": [10.5, 10.5, 30.0], "elements": "O Si O Si O O Si Si O Si O Si O O O O Si O O O O Si Si O O O Si O O O O O Si O O O O Si O O O O Si O O Si Si Si O O O Si O O Si O O O O O O Si Si O O O O O Si Si Si Si O Hf O O Hf O O O Hf Hf O O O Hf O Hf O Hf O O Hf O O O O Hf O O O O O Hf Hf O O Hf Hf O O Hf Hf O Hf O O Hf O O O O O O O O Hf O Hf O Hf O O O O O O Hf O O O Hf Hf Hf Ge O Ge Ge O O O Ge Pa O O O Pa O O O O Ge O O O O Ge O O", "tags": "0011100001111100010101111001100101010111011010111111001101100000000000111122222221121211112122221211111121212222222221211112222111221212111121111111111111111111111111111", "positions_angstrom": [[10.264, 2.8, 5.728], [2.263, 7.018, 7.272], [4.266, 7.215, 10.919], [7.606, 9.705, 19.441], [6.18, 5.766, 10.139], [3.798, 2.827, 8.517], [10.419, 5.594, 7.767], [8.931, 3.667, 6.236], [3.517, 6.931, 6.269], [5.866, 9.161, 12.561], [7.392, 0.581, 10.709], [3.839, 2.422, 10.052], [9.333, 4.212, 12.35], [5.246, 1.708, 10.208], [2.628, 7.058, 8.852], [5.298, 7.05, 8.093], [6.586, 6.3, 8.685], [6.955, 6.432, 17.63], [7.691, 7.498, 8.75], [8.842, 6.236, 10.688], [1.378, 5.684, 7.089], [1.695, 1.22, 11.817], [7.377, 6.5, 16.059], [9.262, 2.55, 10.273], [0.63, 0.103, 11.357], [4.754, 1.205, 6.576], [3.985, 2.627, 6.913], [5.216, 9.801, 11.205], [2.673, 1.429, 10.55], [5.816, 10.239, 8.546], [1.142, 0.468, 6.358], [4.649, 8.943, 16.839], [9.658, 3.0, 8.798], [7.065, 10.144, 13.075], [2.437, 2.69, 6.364], [6.396, 7.677, 12.193], [10.167, 6.987, 8.544], [8.523, 5.594, 12.125], [3.807, 3.739, 10.946], [8.999, 6.389, 15.919], [7.506, 3.908, 5.45], [1.814, 8.436, 10.832], [5.92, 0.267, 10.09], [3.308, 9.922, 7.668], [0.815, 2.571, 12.043], [5.055, 7.336, 6.506], [0.666, 9.422, 10.255], [9.064, 7.421, 9.624], [6.956, 5.228, 12.366], [8.929, 1.587, 12.641], [9.665, 8.771, 10.266], [5.619, 6.382, 11.548], [1.452, 8.335, 6.764], [1.031, 9.946, 8.764], [2.743, 7.176, 10.444], [6.432, 2.228, 12.768], [5.306, 8.948, 6.282], [2.045, 5.892, 11.225], [8.941, 6.734, 13.174], [5.923, 6.235, 5.64], [10.247, 4.506, 8.95], [1.723, 9.815, 7.343], [6.281, 4.722, 6.211], [6.855, 5.044, 7.701], [4.933, 3.802, 6.283], [8.547, 2.899, 7.619], [9.44, 5.187, 6.546], [0.447, 2.175, 8.213], [0.943, 2.064, 6.643], [4.836, 10.209, 7.24], [7.453, 1.022, 12.3], [9.719, 2.74, 11.824], [7.743, 10.526, 18.023], [1.135, 8.626, 16.351], [0.561, 6.651, 24.429], [0.556, 9.092, 24.49], [9.311, 2.705, 24.068], [2.307, 6.7, 22.47], [4.057, 6.65, 24.427], [2.308, 1.452, 22.486], [2.307, 7.946, 24.059], [6.114, 1.962, 20.386], [6.381, 8.687, 19.252], [9.307, 9.425, 22.677], [2.12, 8.499, 18.654], [5.81, 2.704, 24.068], [4.007, 10.431, 20.669], [4.906, 2.503, 16.803], [2.05, 5.591, 18.938], [3.46, 4.124, 19.43], [5.805, 6.704, 22.469], [10.087, 4.076, 18.338], [0.56, 5.287, 22.952], [2.308, 4.17, 22.671], [7.559, 9.093, 24.492], [0.558, 3.849, 24.487], [7.251, 0.241, 20.664], [9.308, 7.948, 24.06], [10.344, 9.801, 17.429], [7.588, 6.036, 20.513], [0.04, 5.182, 20.796], [2.152, 0.489, 18.65], [10.064, 6.757, 18.472], [9.451, 6.874, 20.35], [4.058, 10.539, 22.968], [1.437, 3.015, 19.914], [9.311, 6.7, 22.473], [1.07, 2.416, 17.435], [7.559, 10.54, 22.97], [5.81, 4.175, 22.673], [7.56, 1.407, 24.445], [2.309, 2.702, 24.068], [0.558, 10.539, 22.969], [9.312, 4.17, 22.669], [7.562, 5.287, 22.95], [0.562, 1.405, 24.445], [4.056, 9.091, 24.488], [9.784, 3.315, 20.098], [4.06, 1.405, 24.444], [9.686, 1.951, 16.437], [3.84, 5.527, 20.857], [2.514, 9.543, 15.377], [3.144, 2.828, 17.909], [5.809, 9.429, 22.681], [7.562, 3.85, 24.483], [5.809, 1.456, 22.486], [5.808, 7.947, 24.059], [6.477, 2.73, 15.604], [0.539, 9.59, 19.399], [0.832, 0.261, 20.93], [4.058, 5.286, 22.952], [2.307, 9.425, 22.677], [5.266, 4.56, 18.747], [9.309, 1.451, 22.487], [0.701, 7.978, 20.698], [7.556, 6.652, 24.423], [0.911, 5.785, 14.184], [2.454, 1.411, 20.432], [1.463, 6.688, 16.606], [7.762, 3.022, 20.234], [4.058, 3.848, 24.484], [2.476, 7.025, 20.269], [2.549, 5.263, 15.241], [6.022, 6.38, 19.322], [0.611, 5.538, 17.764], [5.4, 1.259, 18.59], [2.76, 0.688, 14.852], [10.024, 6.753, 14.497], [1.64, 1.621, 15.777], [4.278, 7.595, 19.535], [4.231, 4.035, 15.716], [9.22, 0.748, 17.503], [4.273, 9.641, 18.682], [4.783, 9.071, 13.792], [4.149, 2.663, 20.644], [6.669, 7.837, 15.44], [5.87, 3.869, 14.002], [10.477, 8.4, 14.853], [10.04, 1.419, 18.98], [4.657, 5.521, 12.625], [1.329, 4.273, 16.64], [4.941, 8.126, 15.253], [8.994, 8.94, 19.79], [6.76, 5.304, 15.164], [2.834, 4.062, 13.599], [4.287, 1.125, 15.577], [3.083, 4.811, 12.077], [3.849, 6.788, 15.217], [2.58, 0.87, 13.135]]}, "run_times": ["melt and quench of 2 cells with the learned potential PET-MAD, 64 runs (169 atoms): 3,075 to 6,263 s each on 4 vCPUs (AMD EPYC, Intel Xeon).", "r²SCAN relaxation, 128 runs (169 atoms): 196 to 2,552 s each on 16 vCPUs (AMD EPYC, Intel Xeon).", "HSE06 single point, 4 runs (169 atoms): 433 to 587 s each on 16 vCPUs (AMD EPYC)."]}